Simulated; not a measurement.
{"formula": "Sr2Si5N8", "space_group": "Pmn2_1", "property": "cell", "units": {"volume": "Å³ per atom", "a": "Å", "b": "Å", "c": "Å"}, "notes": ["A calculated cell leaves out zero-point and thermal expansion, unless its method names them.", "The starting structure is a calculated one from the Materials Project, with 30 atoms in the primitive cell.", "A method without structure_from relaxed the crystal itself. Its time sums all of its runs on this crystal, with any search of magnetic orders. A method with structure_from starts from that ground state, whose runs its time leaves out, and so does one with relaxed_again_from, which then relaxes the crystal by its own method. Runs on elements and free atoms, which many crystals share, are mostly left out too. Machines differ, so like runs' times can differ severalfold. K-points are counted before symmetry."], "calculated": {"the local density approximation": [{"method": "LDA", "program": "our DFT code", "values": {"volume": 11.85, "a": 5.658, "b": 6.777, "c": 9.269}, "vCPU_hours": 0.23, "longest_run": "Our DFT code, LDA single point (30 atoms, 36 k-points, spin-polarised): 47 s on 4 vCPUs (AMD EPYC)"}], "GGAs": [{"method": "AM05", "program": "VASP 6.6.1", "values": {"volume": 12.17, "a": 5.709, "b": 6.845, "c": 9.344}}, {"method": "BLYP", "program": "our DFT code", "values": {"volume": 12.66, "a": 5.796, "b": 6.916, "c": 9.477}, "vCPU_hours": 0.37, "longest_run": "Our DFT code, BLYP single point (30 atoms, 36 k-points, spin-polarised): 48 s on 4 vCPUs (AMD EPYC)"}, {"method": "PBE", "program": "VASP 6.6.1", "values": {"volume": 12.39, "a": 5.747, "b": 6.877, "c": 9.403}}, {"method": "PBE", "program": "our DFT code", "values": {"volume": 12.4, "a": 5.75, "b": 6.878, "c": 9.407}, "vCPU_hours": 0.39, "longest_run": "Our DFT code, PBE single point (30 atoms, 96 k-points): 52 s on 4 vCPUs (AMD EPYC)"}, {"method": "PBEsol", "program": "our DFT code", "values": {"volume": 12.13, "a": 5.704, "b": 6.83, "c": 9.34}, "vCPU_hours": 0.21, "longest_run": "Our DFT code, PBEsol single point (30 atoms, 36 k-points, spin-polarised): 51 s on 4 vCPUs (AMD EPYC)"}, {"method": "PBEsol", "program": "VASP 6.6.1", "values": {"volume": 12.14, "a": 5.706, "b": 6.835, "c": 9.341}}, {"method": "revPBE", "program": "our DFT code", "values": {"volume": 12.59, "a": 5.78, "b": 6.913, "c": 9.453}, "vCPU_hours": 0.38, "longest_run": "Our DFT code, revPBE single point (30 atoms, 36 k-points, spin-polarised): 52 s on 4 vCPUs (AMD EPYC)"}, {"method": "RPBE", "program": "our DFT code", "values": {"volume": 12.66, "a": 5.791, "b": 6.924, "c": 9.469}, "vCPU_hours": 0.31, "longest_run": "Our DFT code, RPBE single point (30 atoms, 36 k-points, spin-polarised): 51 s on 4 vCPUs (AMD EPYC)"}], "GGAs with dispersion forces": [{"method": "BEEF-vdW", "program": "VASP 6.6.1", "values": {"volume": 12.36, "a": 5.747, "b": 6.864, "c": 9.398}}, {"method": "optB86b-vdW", "program": "VASP 6.6.1", "values": {"volume": 12.23, "a": 5.725, "b": 6.841, "c": 9.37}}, {"method": "optB88-vdW", "program": "VASP 6.6.1", "values": {"volume": 12.29, "a": 5.737, "b": 6.847, "c": 9.387}}, {"method": "PBE+D3", "program": "our DFT code", "values": {"volume": 12.12, "a": 5.708, "b": 6.816, "c": 9.348}, "vCPU_hours": 0.24, "longest_run": "Our DFT code, PBE+D3 single point (30 atoms, 120 k-points): 52 s on 4 vCPUs (AMD EPYC)"}, {"method": "rev-vdW-DF2", "program": "VASP 6.6.1", "values": {"volume": 12.24, "a": 5.727, "b": 6.842, "c": 9.371}}, {"method": "revPBE+D3", "program": "our DFT code", "values": {"volume": 12.05, "a": 5.699, "b": 6.794, "c": 9.334}, "vCPU_hours": 0.24, "longest_run": "Our DFT code, revPBE+D3 single point (30 atoms, 36 k-points, spin-polarised): 51 s on 4 vCPUs (AMD EPYC)"}, {"method": "rVV10", "program": "VASP 6.6.1", "values": {"volume": 12.46, "a": 5.766, "b": 6.872, "c": 9.434}}, {"method": "vdW-DF-cx", "program": "VASP 6.6.1", "values": {"volume": 12.18, "a": 5.716, "b": 6.834, "c": 9.357}}, {"method": "vdW-DF2", "program": "VASP 6.6.1", "values": {"volume": 12.74, "a": 5.815, "b": 6.916, "c": 9.503}}, {"method": "vdW-DF3-opt2", "program": "VASP 6.6.1", "values": {"volume": 12.2, "a": 5.72, "b": 6.835, "c": 9.361}}], "meta-GGAs": [{"method": "LAK", "program": "VASP 6.6.1", "values": {"volume": 12.22, "a": 5.723, "b": 6.85, "c": 9.352}}, {"method": "MS2", "program": "VASP 6.6.1", "values": {"volume": 12.09, "a": 5.696, "b": 6.834, "c": 9.315}}, {"method": "OFR2", "program": "VASP 6.6.1", "values": {"volume": 12.17, "a": 5.712, "b": 6.833, "c": 9.351}}, {"method": "revTPSS", "program": "VASP 6.6.1", "values": {"volume": 12.22, "a": 5.716, "b": 6.861, "c": 9.347}}, {"method": "r²SCAN", "program": "our DFT code", "values": {"volume": 12.13, "a": 5.707, "b": 6.834, "c": 9.331}, "vCPU_hours": 0.27, "longest_run": "Our DFT code, r²SCAN single point (30 atoms, 120 k-points): 45 s on 4 vCPUs (Intel Xeon Platinum 8375C)"}, {"method": "r²SCAN", "program": "VASP 6.6.1", "values": {"volume": 12.12, "a": 5.706, "b": 6.833, "c": 9.327}}, {"method": "r²SCAN", "program": "ABINIT 10.8.3", "values": {"volume": 12.08, "a": 5.697, "b": 6.83, "c": 9.31}}, {"method": "r²SCAN+D3", "program": "our DFT code", "values": {"volume": 12.01, "a": 5.689, "b": 6.806, "c": 9.305}, "vCPU_hours": 0.3, "longest_run": "Our DFT code, r²SCAN+D3 single point (30 atoms, 36 k-points, spin-polarised): 55 s on 4 vCPUs (AMD EPYC)"}, {"method": "r²SCAN+D4", "program": "our DFT code", "values": {"volume": 12.04, "a": 5.694, "b": 6.814, "c": 9.312}, "vCPU_hours": 0.32, "longest_run": "Our DFT code, r²SCAN+D4 single point (30 atoms, 36 k-points, spin-polarised): 60 s on 4 vCPUs (AMD EPYC)"}, {"method": "r²SCAN+rVV10", "program": "our DFT code", "values": {"volume": 12.06, "a": 5.697, "b": 6.817, "c": 9.317}, "vCPU_hours": 0.37, "H100_GPU_hours": 0.001, "longest_run": "Our DFT code, r²SCAN+rVV10 relaxation (30 atoms, 36 k-points, 5 steps): 1.9 min on 4 vCPUs (AMD EPYC 7R43)"}, {"method": "SCAN", "program": "VASP 6.6.1", "values": {"volume": 12.06, "a": 5.695, "b": 6.821, "c": 9.311}}], "hybrid functionals": [{"method": "B3LYP", "program": "our DFT code", "values": {"volume": 12.33, "a": 5.742, "b": 6.861, "c": 9.388}, "vCPU_hours": 0.65, "longest_run": "Our DFT code, r²SCAN single point (30 atoms, 120 k-points): 45 s on 4 vCPUs (Intel Xeon Platinum 8375C)"}, {"method": "HSE06", "program": "our DFT code", "values": {"volume": 12.1, "a": 5.701, "b": 6.829, "c": 9.326}, "vCPU_hours": 0.68, "longest_run": "Our DFT code, r²SCAN single point with band energies (30 atoms, 36 k-points, bands at 56 k-points): 68 s on 4 vCPUs (Intel Xeon Platinum 8375C)"}, {"method": "HSE06", "program": "VASP 6.6.1", "values": {"volume": 12.08, "a": 5.697, "b": 6.828, "c": 9.319}}, {"method": "HSE06+D3", "program": "our DFT code", "values": {"volume": 11.79, "a": 5.654, "b": 6.759, "c": 9.259}, "vCPU_hours": 1.1, "longest_run": "Our DFT code, HSE06+D3 relaxation (30 atoms, 12 k-points, 6 steps): 2.1 min on 16 vCPUs (Intel Xeon)"}, {"method": "HSEsol", "program": "our DFT code", "values": {"volume": 11.92, "a": 5.67, "b": 6.796, "c": 9.28}, "vCPU_hours": 3.3, "longest_run": "Our DFT code, HSEsol relaxation (30 atoms, 12 k-points, 7 steps): 9.6 min on 16 vCPUs (Intel Xeon)"}, {"method": "PBE0", "program": "our DFT code", "values": {"volume": 12.09, "a": 5.7, "b": 6.827, "c": 9.324}, "vCPU_hours": 0.67, "longest_run": "Our DFT code, PBE0 relaxation (30 atoms, 12 k-points, 5 steps): 51 s on 16 vCPUs (AMD EPYC)"}, {"method": "r²SCAN0", "program": "our DFT code", "values": {"volume": 11.96, "a": 5.679, "b": 6.805, "c": 9.284}, "vCPU_hours": 0.8, "longest_run": "Our DFT code, r²SCAN0 relaxation (30 atoms, 12 k-points, 6 steps): 67 s on 16 vCPUs (AMD EPYC)"}, {"method": "r²SCANh", "program": "our DFT code", "values": {"volume": 12.06, "a": 5.696, "b": 6.822, "c": 9.311}, "vCPU_hours": 0.59, "longest_run": "Our DFT code, r²SCAN single point (30 atoms, 120 k-points): 45 s on 4 vCPUs (Intel Xeon Platinum 8375C)"}]}, "without_a_value": [{"methods": ["r²SCAN-L in VASP"], "why": "It gave no result. The electrons did not reach self-consistency."}]}